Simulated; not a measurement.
{"formula": "Pa3Rh3Sb4", "space_group": "I-43d", "property": "point defect", "of": {"defect": "Sb vacancy"}, "method": {"name": "HSE06 supercell at one k-point, with the atoms held where r²SCAN left them after a search in PBEsol, and corrected for its size", "program": "VASP 6.6.1, with our DFT code for the band gap and the permittivities, and pydefect 0.10.1 for the correction"}, "notes": ["Each charge's spin was chosen at a k-point that splits degenerate levels, and in PBEsol unless another came close there, so a higher one may be the true one.", "The remaining notes are on the crystal's structure and ground state.", "Few compounds of Pa have been made, so a missing competing phase is likelier than usual."], "caution": "Some of these results are doubtful; see the notes after them.", "values": {"host_band_gap_eV": 0.91, "stable_charges": null, "transition_levels": [{"charges": "+2/+1", "above_valence_band_eV": 0.34, "below_conduction_band_eV": 0.57}, {"charges": "+1/-1", "above_valence_band_eV": null, "below_conduction_band_eV": null}]}, "structure": {"cell": {"a": 9.608}, "sites": [["Pa", "12a", 0.375, 0, 0.25], ["Rh", "12b", 0.875, 0, 0.25], ["Sb", "16c", 0.0854, 0.0854, 0.0854]], "relaxed_in": "r²SCAN", "starting_structure": "a calculated one from the Alexandria database"}, "ground_state": {"method": "r²SCAN", "program": "our DFT code", "energy_above_hull_meV_per_atom": 0, "magnetic_order": "none"}, "notes_on_the_results": {"notes": ["Charges from +3 to −1 were calculated, in a supercell of 60 atoms whose images lie 9.6 Å apart. There, at one mean-value k-point, away from Γ, VASP relaxed 16 defect structures with PBEsol, and then, with r²SCAN, the best at each charge that the defect held. A relaxation stops, often at its first step in the second functional, once it is predicted to gain under 4 meV more in the first or 8 meV in the second, and that gain is counted. One that runs out of steps may have up to 50 meV left. The size correction (after Kumagai and Oba) uses a static permittivity of 54.", "VASP then ran HSE06 on four of the defect's structures and on the perfect cell, with the atoms held. Those are the states that were stable in r²SCAN or might become so, and the hybrid hasn't tested any other charge. The valence-band top is the perfect cell's highest level, moved by r²SCAN's step from its k-point to the true top, and the gap of 0.9 eV is HSE06's by our DFT code. These values leave out spin–orbit coupling, which narrows the ground state's gap by 0.08 eV.", "A charge of +3 isn't counted, since its last carriers may belong to the host, and stay near the defect only in so small a cell. But it may be a real state of the defect.", "As the Fermi level rises through the gap, the defect's charge seems to go from +3 to +2, then +1, then −1. (+3/+2) isn't settled, and came out 0.21 eV above the valence-band top and 0.70 eV below the conduction-band bottom. (+2/+1) lies 0.34 eV above the valence-band top and 0.57 eV below the conduction-band bottom. (+1/−1) isn't settled: at a charge of 0, its electron might trap itself in so polar a crystal, and no distortion that would trap it was calculated. Whatever that state's energy, the charges +1 and −1 cross 0.46 eV above the valence-band top and 0.45 eV below the conduction-band bottom, so the donor level is at least that deep. The charge of −1 may not be stable at all, since the state at a charge of 0 may lie lower.", "Counting from the valence-band top, the study from r²SCAN's energies, in the same gap, has (+2/+1) at 0.38 eV; (+1/−1) unsettled at 0.64 eV. Not all of that study's levels are settled.", "At a charge of +1, its 3 nearest Rh (at first 2.69 Å away) move about 0.1 Å outwards. At a charge of +2, with one unpaired electron and 67% of the atoms' spin on six Pa, its 3 nearest Rh (at first 2.69 Å away) move about 0.15 Å outwards. At a charge of −1, with two unpaired electrons and 89% of the atoms' spin on two Pa, its 3 nearest Rh (at first 2.69 Å away) move about 0.05 Å outwards. At a charge of +3, its 3 nearest Rh (at first 2.69 Å away) move about 0.2 Å outwards.", "At a charge of −1, HSE06 leaves a force of 0.8 eV/Å, net of any in the perfect cell, on an atom, so that state might gain up to some tenths of an eV by relaxing.", "Much of the conduction-band bottom lies on Pa, whose 5f levels r²SCAN misplaces, so the defect's levels are less sure than usual. This method has missed carriers that trap themselves on low-spin Co in its oxides, so it may miss one on Rh here, and a level near a band edge may in truth be deeper. That near the valence-band top, and at so high a charge, (+3/+2) may not lie in the gap at all, given the error of the correction for the cell's size.", "In r²SCAN another spin lay about as low at a charge of +1. The hybrid wasn't run with that spin, so such a charge may be more stable than it seems here.", "The remaining notes are on the crystal's structure and ground state.", "The ground state's band edges weren't searched for again with spin–orbit coupling, so its gap with that may be too wide.", "In r²SCAN, a gap as narrow as this crystal's is often half the real one, or less."], "on_the_method": {"known_error": "This sort of defect wasn't checked systematically, but donors' levels deeper than 0.1 eV were 0.3 eV from measured ones on average, and anion vacancies' 0.5 eV."}}, "run_times": {"this_property": ["Our DFT code, r²SCAN single point (20 atoms, 3×3×3 k-mesh): 23 s on 4 vCPUs (Intel Xeon).", "Our DFT code, HSE06 single point with band energies (20 atoms, 32 k-points, bands at 3 k-points): 2.8 min on 16 vCPUs (AMD EPYC).", "Our DFT code, r²SCAN single point with band energies (20 atoms, 4×4×4 k-mesh, bands at 4 k-points): 54 s on 4 vCPUs (Intel Xeon).", "Our DFT code, r²SCAN DFPT Γ-point phonons, permittivity and Born charges with their ground state (20 atoms, 5×5×5 k-mesh, 8×8×8 k-mesh for the field's response in a reduced basis): 22 min on 32 vCPUs (Intel Xeon).", "pydefect, finite-size charge corrections, 22 runs: 2 to 3 s each on 4 vCPUs, summing to 50 s.", "Its runs, timed or not, include those on the perfect crystal, and the semilocal search for the defect's structures."]}}